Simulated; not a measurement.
{"step": "cyclo[C(CHC)CCHCHCH]* → cyclo[C(CHC)CCCHCH]* + H*", "face": "Ir(111)", "about": "Part of a network of reactions for the thermal atomic layer deposition of Ir on itself. The slab was cut from the crystal at rev-vdW-DF2's lattice (a = 3.859 Å), and is 11.1 Å thick, with its lowest 67% of atoms held. In rev-vdW-DF2's tests of this slab with Cl, CO and an adatom, a finer k-mesh than the energies' moved an energy of adsorption by up to 0.02 eV (1.0%), a wider cell (where the site was the same) by 0.05 eV (2.3%), and more held layers by 0.06 eV (2.9%), where the percentages are of those energies' mean size.", "method": "Plane-wave PAW DFT in our DFT code. rev-vdW-DF2 made the structures and vibrations, from starts that learned potentials proposed, and r²SCAN+rVV10, optB88-vdW and RPBE are single points on those structures. optB88-vdW is close kin to rev-vdW-DF2, so their agreement shows little, and RPBE has no dispersion, so it binds large fragments too weakly. A star marks what is adsorbed. Each fragment is alone in its cell on a clean face, where a film that grows is crowded and rough. Energies are electronic, with no zero-point energy unless they say so. The slab is Ir96, with its lowest 64 atoms held, in a cell of 1.03 nm² by 30 Å, with a dipole correction. Its k-mesh is 2×2 shifted for structures and 3×3 shifted for energies, which are extrapolated from a Gaussian smearing of 0.2 eV. Each energy had a search for lower electronic states. rev-vdW-DF2's also tested for a magnet, and the other methods have spin only where it found one. Wavenumbers are with the slab held still, so by the reduced mass the stretch of a bond to one of its atoms is too low, by up to about half where that atom is much the lighter. Reactants and products are each at their lowest found, and apart, from runs that aren't among those timed here. Atoms count as bonded within 1.22 times the sum of their covalent radii plus 0.1 Å, and hollows of different stacking aren't told apart.", "search": "The learned potential PET-MAD began 18 scans and 40 guesses with the bonds half made, and refined the lowest, which it also tried at 24 other places. Another learned potential climbed from 32 copies of the lowest tops. DFT tried 4 of the lowest paths, and a lower one may exist. Moves between sites and conformers are taken to be faster than the step. One calculator jumped between all these structures, which is the likely cause of any warning on its trajectory's energy.", "known_errors": ["Against 15 barriers of small molecules on Ru, Rh, Ir and NiAl, derived from measurements (three are those of functionals that match molecular beams, one of them RPBE), the mean absolute error was 0.41 eV (46% of the mean size) in rev-vdW-DF2, 0.50 (55%) in r²SCAN+rVV10, 0.35 (39%) in optB88-vdW and 0.16 (18%) in RPBE. On average rev-vdW-DF2 put the 7 from the gas 0.56 eV (77%) too low, the 5 splittings on the surface 0.29 eV (31%) too low and the 3 recombinations 0.28 eV (22%) too high. In rev-vdW-DF2, 29 differences between them of over 0.2 eV (0.87 on average) were 58% off, and 86% had the right sign. So rev-vdW-DF2 missed our pass mark (0.2 eV and 25%, with differences under 50% off and 85% right in sign). RPBE met it. Trends between faces are barely tested. No measured case had a halogen, a precursor or a large ligand, or was on Mo or a silicide.", "A random 162 steps were searched again on PET-MAD alone, about three times as hard and from another seed. In rev-vdW-DF2 its top was over 0.1 eV lower (about 14% of a typical barrier) in 24, and that much higher in 11. Only 10 of the lower ones were converged saddles that lead to the products, and those were at most 0.5 eV lower.", "As a test of the program alone, VASP made r²SCAN+rVV10 single points on the same structures for 1099 steps of smaller fragments without spin. Its barriers differed from our DFT code's by a mean 0.004 eV (0.6% of their mean size), and by at most 0.03."], "outcome": "The top is a saddle that was converged on DFT's forces, with a negative curvature along its mode. DFT relaxations from its two sides gave the structures before and after it. Those could stop at 0.05 eV/Å, so either may be a shelf and no true minimum.", "top_above_the_reactants_eV": {"rev-vdW-DF2": 1.09, "r²SCAN+rVV10": 1.16, "optB88-vdW": 1.01, "RPBE": 0.84, "range": "0.32 eV, 31% of their mean size (0.15 eV without RPBE)"}, "reaction_energy_eV": {"rev-vdW-DF2": 0.47, "r²SCAN+rVV10": 0.55, "optB88-vdW": 0.32, "RPBE": 0.08, "range": "0.47 eV, 132% of their mean size (0.23 eV without RPBE)", "signs": "agree"}, "rates": {"about": "By transition-state theory, at kT/h over the highest in free energy of the top and the two sides, with no tunnelling, diffusion or count of equivalent paths. Where two fragments meet, a constant is per site, and is to be multiplied by both coverages. The adsorbate's atoms vibrate harmonically on a rigid slab, with imaginary modes and those under 50 cm⁻¹ raised to that, which understates the entropy of what is loosely bound.", "°C": [200, 300, 400], "forward": {"rev-vdW-DF2_zero_point_change_to_the_top_eV": -0.14, "rev-vdW-DF2_prefactor_over_the_top_at_300_°C_per_s": "8.1e+13", "log10_rate_constant_per_s": {"rev-vdW-DF2": [3.6, 5.5, 6.9], "r²SCAN+rVV10": [3.0, 5.0, 6.4], "optB88-vdW": [4.5, 6.3, 7.5], "RPBE": [6.3, 7.8, 8.8], "range": [3.3, 2.8, 2.4], "range_without_RPBE": [1.5, 1.3, 1.1]}}, "backward": {"rev-vdW-DF2_zero_point_change_to_the_top_eV": -0.04, "rev-vdW-DF2_prefactor_over_the_top_at_300_°C_per_s": "4.1e+12", "log10_rate_constant_per_s": {"rev-vdW-DF2": [6.4, 7.5, 8.3], "r²SCAN+rVV10": [6.5, 7.6, 8.4], "optB88-vdW": [5.6, 6.9, 7.8], "RPBE": [5.0, 6.3, 7.3], "range": [1.5, 1.3, 1.1], "range_without_RPBE": [0.9, 0.7, 0.6]}}}, "in_rev-vdW-DF2": {"apart": {"cyclo[C(CHC)CCHCHCH]*": "C to 3 Ir; C to 1 Ir (×5); C to 2 Ir", "cyclo[C(CHC)CCCHCH]*": "C to 3 Ir; C to 2 Ir; C to 1 Ir", "H*": "H to 1 Ir"}, "along_the_path": {"before": {"eV_against_the_top_on_the_structures_mesh": -0.68, "parting_C6–H7_Å": 1.1, "bonded": "C to 3 Ir; C to 1 Ir (×3); C to 2 Ir"}, "top": {"eV_against_the_top_on_the_structures_mesh": 0.0, "parting_C6–H7_Å": 1.49, "bonded": "C to 3 Ir; C to 1 Ir; C to 2 Ir (×2); H to 1 Ir"}, "after": {"eV_against_the_top_on_the_structures_mesh": -0.43, "parting_C6–H7_Å": 2.42, "bonded": "C to 3 Ir; C to 1 Ir; C to 2 Ir (×2); H to 1 Ir"}}, "at_the_top": {"bonds_to_the_slab_Å": {"C1–Ir(s)": [1.99, 2.05, 2.07], "C2–Ir(s)": [2.38], "C5–Ir(s)": [1.95, 2.32], "C6–Ir(s)": [2.17, 2.19], "H7–Ir(s)": [1.67]}, "own_bonds_Å": {"C1–C2": 1.45, "C2–C4": 1.42, "C4–C5": 1.46, "C5–C6": 1.44, "C6–C8": 1.46, "C4–C10": 1.44, "C8–C10": 1.39}, "bader_charge_e": -0.61, "bader_charges_e": {"C1": -0.38, "C2": -0.04, "C4": 0.01, "C5": -0.21, "C6": -0.21, "C8": -0.0, "C10": -0.01}, "work_function_eV": {"clean": 5.75, "with_it": 4.73}, "d_band_centre_of_the_bonded_atoms_when_clean_eV": -2.13, "largest_move_of_a_slab_atom_Å": 0.23, "wavenumbers_cm-1": "766i 103 156 200 233 294 323 362 461 488 500 557 591 601 711 741 807 854 876 1004 1030 1061 1134 1152 1198 1279 1302 1381 1398 1905 3039 3112 3130", "structure_Å": "C1 0.00 0.00 1.31; C2 -0.02 1.01 2.35; H3 -0.90 1.03 3.01; C4 0.98 2.01 2.56; C5 1.98 2.33 1.55; C6 2.53 3.64 1.82; H7 4.01 3.82 1.89; C8 1.96 4.04 3.10; H9 2.21 4.96 3.64; C10 1.04 3.08 3.51; H11 0.39 3.18 4.38; Ir(s) 1.33 -0.84 0.09; Ir(s) -0.18 1.63 0.05; Ir(s) -1.47 -0.81 0.14; Ir(s) 2.76 1.47 -0.01; Ir(s) 1.26 3.98 0.09; Ir(s) 4.01 3.96 0.23"}}, "run_times": ["a search for a fragment's poses with the learned potential PET-MAD (107 atoms): 743 s on 16 vCPUs (AMD EPYC).", "a search for a step's saddles with the learned potential PET-MAD (107 atoms): 1,559 s on 16 vCPUs (AMD EPYC).", "rev-vdW-DF2 search for a saddle and its ends in our DFT code, with the learned potential PET-MAD choosing the steps, 2 runs (107 atoms): 710 to 1,442 s each on 16 vCPUs (AMD EPYC).", "rev-vdW-DF2 relaxation of a slab in our DFT code (96 atoms): 58 s on 16 vCPUs (AMD EPYC).", "rev-vdW-DF2 single point on a slab in our DFT code, with a search for lower electronic states, 3 runs (96 to 107 atoms): 37 to 797 s each on 16 vCPUs (AMD EPYC, Intel Xeon).", "r²SCAN+rVV10 single point on a slab in our DFT code, with a search for lower electronic states, 2 runs (96 to 107 atoms): 276 to 336 s each on 16 vCPUs (AMD EPYC).", "optB88-vdW single point on a slab in our DFT code, with a search for lower electronic states, 2 runs (96 to 107 atoms): 70 to 112 s each on 16 vCPUs (AMD EPYC).", "RPBE single point on a slab in our DFT code, with a search for lower electronic states, 2 runs (96 to 107 atoms): 52 to 70 s each on 16 vCPUs (AMD EPYC).", "searches for saddles and their ends with a learned potential, and not DFT (107 atoms): 16 s on one shared H100.", "rev-vdW-DF2 force constants of an adsorbate by finite differences in our DFT code, 2 runs (107 atoms): 1,106 to 1,416 s each on 16 vCPUs (AMD EPYC)."]}